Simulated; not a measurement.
{"formula": "YCo3", "space_group": "R-3m", "property": "orbital make-up of the electronic states", "method": {"name": "r²SCAN, with Löwdin's projections of the states", "program": "our DFT code", "known_error": "In our tests on 61 crystals, our DFT code and VASP agreed within 0.05 eV on a centre and 1 point on a share nine times in ten, but another choice of orbitals often changes a share by 10 to 60% of itself, and typically moves a centre by 0.1 eV, or by 0.3 for an early metal's d and 0.7 for a metal's p."}, "notes": ["Our DFT code projects the states on free atoms' orbitals, made orthogonal by Löwdin's method, and our own script averages over energy, so counts and shares are approximate.", "A shell's centre is the mean energy of the middle 80% of its filled states, over all its element's atoms, and its marks are the means around their 10% and 90% points. Its count includes its share of the bonds, so a formally empty shell has one too.", "Energies are from the Fermi level, and states are counted down to −12 eV, or −17 for Y 4d. A shell may have gaps between its marks, so its centre is a mean and needn't be a level. Weight in a distant band can pull a mark far out, and the centre too.", "Densities of states are of both spins, and are converged to about 5%, except beside narrow peaks and in dips. Those at the Fermi level are averaged over about 0.1 eV, so beside a steep edge they take in its tail.", "The rest of the states lies in shells that aren't named, such as most elements' outer s, or in no orbital, as between the atoms. Most metals' empty p shells aren't projected on, so their neighbours' counts and shares take in part of that weight.", "The d shell of Y is wide enough to take in part of the neighbours' states, so its weight in the filled states and at the Fermi level can be too high.", "The remaining notes are on the crystal's structure and ground state.", "r²SCAN puts the magnetic metals Cr, Fe and Co too low in energy beside many of their compounds, so one that has been made can seem unstable, most of all where that element is among its competing phases.", "r²SCAN can give a metal moments that are too large, or that the real one lacks, and can choose the wrong order."], "values": {"filled_shells": {"Y 4d": {"electrons_per_atom": 2.4, "centre_eV": -2.49, "lower_mark_eV": -4.8, "upper_mark_eV": -0.6}, "Co 3d": {"electrons_per_atom": 7.8, "centre_eV": -2.51, "lower_mark_eV": -4.2, "upper_mark_eV": -0.9}}, "states_at_the_fermi_level_per_eV_per_atom": 0.88, "mean_states_per_eV_per_atom_in_ranges_from_the_fermi_level": {"−1.5 to 0 eV": 1.04, "−0.3 to 0 eV": 0.98, "0 to 0.3 eV": 0.89, "0 to 1.5 eV": 1.0}, "shares_at_the_fermi_level_percent": {"Co 3d": 76, "Y 4d": 12, "the rest": 12}, "states_at_the_fermi_level_per_eV_per_atom_of_its_element": {"Y 4d": 0.42, "Co 3d": 0.89}}, "structure": {"cell": {"a": 5.036, "c": 24.078}, "sites": [["Y", "3a", 0, 0, 0], ["Y", "6c", 0, 0, 0.142], ["Co", "3b", 0, 0, 0.5], ["Co", "6c", 0, 0, 0.3276], ["Co", "18h", 0.1737, 0.8263, 0.2531]], "relaxed_in": "r²SCAN", "starting_structure": "a measured one from the Crystallography Open Database"}, "ground_state": {"method": "r²SCAN", "program": "our DFT code", "energy_above_hull_meV_per_atom": 42, "magnetic_order": "ferromagnetic"}, "notes_on_the_results": {"notes": ["Within 1.5 eV of the Fermi level the density of states, per eV and atom and averaged over about 0.1 eV, is highest (1.75) at the lower end of that range. Within 1.5 eV of the Fermi level it is lowest (0.68) at the upper end of that range."]}, "run_times": {"this_property": ["Our DFT code, r²SCAN single point with density of states (12 atoms, 8×8×8 k-mesh, 15×15×15 k-mesh for the density of states, spin-polarised): 68 s on 16 vCPUs (AMD EPYC)."]}}